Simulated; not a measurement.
{"material": "amorphous Si₆₃N₂₇C₁₀ at 2.537 g/cm³", "nominal_atomic_percent": {"C": 10.0, "N": 27.0, "Si": 63.0}, "how_its_cells_were_made": "Learned potentials (NEPs) cooled 6 melts of about 100 atoms (starting temperature 3400 to 3900 K) at 7.4 to 8.5 K/ps, at the stated density. Of several coolings of each, the amorphous one of lowest energy was annealed by the learned potential PET-MAD. The amorphous ones were 2 from NEP89 and 4 from the NEP fitted to PBEsol. VASP, in r²SCAN+rVV10 without spin, then relaxed each glass's atoms at 0 K. Springs hindered gas molecules from forming while it was hot. The density is an input. So fast a quench leaves far more dangling bonds than a real film has, and the composition may really crystallise or unmix.", "cell": "Number 3 of 6. One cell's values scatter about the glass's.", "atoms_in_the_cell": {"C": 10, "N": 26, "Si": 61}, "structure": {"method": "A learned potential's quench, last relaxed in r²SCAN+rVV10 by our DFT code.", "cubic_cell_side_angstrom": 11.288, "positions_angstrom": {"C": [[9.29, 5.19, 7.72], [2.53, 4.63, 4.67], [0.93, 0.12, 7.81], [5.47, 5.29, 1.02], [9.63, 1.97, 7.96], [10.41, 0.87, 5.15], [3.14, 5.22, 10.32], [3.75, 2.2, 0.48], [6.94, 3.04, 0.99], [1.11, 2.63, 6.33]], "N": [[2.67, 2.42, 9.0], [7.36, 4.81, 3.34], [6.68, 9.43, 1.52], [4.94, 6.07, 3.83], [9.31, 6.27, 10.75], [7.17, 4.86, 9.67], [4.3, 9.77, 3.18], [4.84, 3.33, 3.09], [5.4, 8.47, 5.49], [2.73, 9.67, 5.67], [0.45, 3.9, 8.61], [0.59, 6.54, 9.01], [0.45, 5.64, 6.34], [2.9, 7.69, 4.17], [9.6, 4.51, 1.78], [6.03, 0.8, 1.94], [5.3, 3.39, 9.72], [4.07, 10.55, 0.91], [8.83, 2.25, 3.1], [2.74, 5.69, 2.05], [0.53, 5.27, 0.33], [9.65, 3.86, 10.31], [2.34, 0.0, 10.32], [5.01, 0.18, 9.63], [0.21, 1.7, 10.27], [10.73, 3.84, 4.34]], "Si": [[6.24, 7.42, 10.09], [5.88, 6.82, 5.12], [3.34, 4.58, 6.41], [0.1, 9.97, 8.88], [1.28, 4.74, 1.81], [7.99, 8.38, 2.18], [0.38, 7.4, 6.18], [9.39, 1.0, 1.9], [7.41, 8.07, 8.12], [9.19, 10.66, 4.95], [8.16, 3.66, 2.29], [2.33, 8.23, 0.03], [11.14, 5.35, 7.95], [4.0, 8.97, 4.66], [0.77, 9.91, 2.99], [5.7, 4.89, 2.82], [2.61, 11.01, 6.81], [8.79, 5.15, 9.5], [2.4, 1.59, 5.39], [3.3, 8.47, 9.16], [4.41, 10.39, 8.31], [9.64, 10.05, 2.71], [5.4, 10.48, 2.02], [3.65, 3.28, 10.18], [1.46, 6.13, 10.46], [4.3, 6.4, 9.21], [9.18, 9.66, 8.3], [1.57, 1.1, 9.32], [8.14, 7.36, 0.08], [0.22, 1.15, 0.67], [11.1, 1.33, 6.84], [8.28, 0.52, 8.04], [7.02, 9.42, 11.03], [3.82, 5.73, 0.71], [3.86, 0.42, 10.97], [5.21, 5.59, 7.11], [6.12, 9.54, 6.76], [1.18, 8.03, 8.26], [7.33, 1.23, 0.75], [8.64, 3.36, 7.03], [1.57, 8.65, 4.78], [6.77, 0.26, 9.95], [6.27, 4.22, 11.02], [1.05, 10.28, 11.03], [5.26, 2.36, 1.7], [0.69, 0.64, 4.07], [10.15, 4.96, 0.24], [10.54, 5.12, 3.14], [3.21, 6.1, 3.7], [6.37, 3.95, 8.41], [0.79, 4.22, 5.35], [1.9, 3.39, 7.8], [2.11, 2.43, 1.66], [9.69, 8.66, 6.21], [3.03, 9.58, 1.91], [3.26, 3.06, 3.77], [8.07, 6.28, 4.14], [10.57, 2.81, 9.36], [7.14, 0.21, 5.91], [9.58, 2.54, 4.66], [8.52, 6.57, 6.59]]}}, "density": {"method": "It's an input.", "g_per_cm3": 2.54}, "pressure": {"method": "The static pressure at that density, in r²SCAN+rVV10 by our DFT code.", "known_error": "It was within 1.5 GPa of VASP's in 19 films. It depends on the quench, and isn't a prediction of a deposited film's stress.", "gpa": -2.2}, "thermal_conductivity": {"method": "Calculated by the harmonic theory of Allen and Feldman, in r²SCAN+rVV10 without spin, by our plane-wave PAW DFT code. That relaxed the cell's atoms again at its volume, to 0.003 eV/Å, and found its force constants by perturbation theory, at 500 eV and the k-point (¼, ¼, ¼). They were interpolated to 4×4×4 wavevectors. The long-ranged forces of the Born charges are left out in this cell, where the filled and empty levels at that k-point, which may be a defect's, lie within 0.5 eV, and the levels there are smeared by 0.05 eV. A mode's diffusivity sums its couplings to the others by the heat flux, and we gave that sum's delta function a Gaussian's standard deviation of 1.4 meV, which is four spacings of the lower half of the modes. The modes have Bose–Einstein statistics, and the structure is frozen at every temperature. Anharmonicity, the long free paths of sound waves, any electrons' heat and a film's interfaces are left out.", "known_error": "It failed its check, and can read far too low. For 17 films of silicon nitride, silicon and carbon at room temperature, it gave a median 0.7 of the measured value, and 0.4 to 1.0 for eight in ten. It told them apart no better than one constant does. Hydrogenated silicon came out at a third of the measured value, and a bulk diamond-like carbon at under a tenth. Three carbon films read 0.8 to 1.5 at room temperature, and 0.4 to 0.9 at 100 K.", "cautions": ["Some of these results are doubtful; see the notes after them."], "at_300_k_w_per_m_k": 0.854, "along_x_y_and_z_at_300_k_w_per_m_k": [0.881, 0.798, 0.882], "by_temperature_w_per_m_k": {"100 K": 0.413, "150 K": 0.602, "200 K": 0.723, "250 K": 0.801, "300 K": 0.854, "400 K": 0.915, "500 K": 0.948, "600 K": 0.968}, "notes_on_the_results": {"cautions": ["In this cell, halving or doubling the Gaussian changes the value at 100 K by 13%."]}}, "run_times": ["r²SCAN+rVV10 relaxation, perturbation theory and Allen–Feldman sums in our DFT code (97 atoms): 420 s on 16 vCPUs (AMD EPYC)."]}